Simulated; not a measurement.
{"title": "Na dissolved in θ-TaN", "series": ["Guests in θ-TaN, between the sites", "Guests in θ-TaN, on the Ta site", "Na in conducting nitrides, between the sites", "Na in conducting nitrides, on a metal's site"], "method": "Plane-wave PAW DFT in our DFT code, in a neutral periodic cell of the ideal crystal, of fixed size, at 0 K, with no zero-point energy or spin–orbit coupling. The learned potential PET-OMat-S 1.0 proposed starting structures, and gives none of the values. r²SCAN relaxed them with quicker settings: a 2×2×2 k-mesh, a smearing of 0.2 eV, coarser grids, larger cores for a host's late metals, and plane waves that fade out around 390 eV. r²SCAN's energies are single points at those structures, on a 6×6×6 mesh (interpolated from a coarser one) with that cutoff at 510 eV and a search for lower electronic and magnetic states, and are extrapolated from a smearing of 0.1 eV to none. PBEsol, RPBE and optB86b-vdW gave single points on the coarse mesh, with spin only where r²SCAN has moments and with those structures stretched to each one's own lattice, and take r²SCAN's correction for the mesh. Tantalum has 13 valence electrons.", "definitions": "A solution energy is that of putting one guest atom in the crystal, and is positive where that costs energy. The guest comes from body-centred cubic Na. A removed host atom goes to a reservoir at either of two limits. Each is where the host meets that pure element (body-centred cubic Ta; N₂ gas) or, if that comes first, where the other element's vacancies cost nothing. Each method has its own limits, which are named as in r²SCAN. These are outer bounds, which ignore antisites, the host's other compounds and any that the guest would form. A relaxation volume is by how much the defect would swell the crystal at a fixed shape (which the bulk modulus also assumes), from the cell's pressure. The strain energy is roughly what that swelling would take off the solution energy, and hasn't been taken off. A route's highest saddle includes the making of any vacancy, and so is its activation energy in equilibrium, along its easiest direction. Routes and sites that aren't listed aren't compared, and may be lower.", "known_errors": "These solution energies haven't been checked against measurements. Interstitials' barriers in compounds haven't been checked against measurements. In compounds, activation energies were on average 51% off the measured ones, and 9 of 10 were too high. That misses our mark for the values. In tests, a final mesh 1.6 times as dense moved 9 solution energies by 0.03 eV on average (0.9% of their size, and 0.06 eV at most). Cells of twice the size moved 15 solution energies by 0.05 eV on average (1.4% of their size, and 0.19 eV at most). VASP in our DFT code's place moved 9 solution energies by 0.01 eV on average (0.3% of their size, and 0.03 eV at most).", "doubts": ["Some of these results are doubtful; see the notes after them."], "host": {"name": "θ-TaN", "structure": "WC type", "space_group": "P-6m2 (187)", "r²SCAN lattice constants, Å": [2.936, 2.936, 2.885], "r²SCAN bulk modulus, GPa": 357, "supercell": "128 sites, at least 11.54 Å from their images", "formation energy, eV per atom": {"r²SCAN": -1.33, "PBEsol": -1.33, "RPBE": -0.94, "optB86b-vdW": -1.33}, "r²SCAN mean Bader charges, e": {"Ta": 1.66, "N": -1.66}, "r²SCAN chemical potentials, in eV from the pure elements'": {"Ta-rich": {"Ta": 0.0, "N": -2.65}, "N-rich": {"Ta": -2.65, "N": 0.0}}}, "sites": {"on the Ta site": {"solution energy, eV": {"against pure Ta": {"r²SCAN": 3.68, "PBEsol": 3.98, "RPBE": 3.62, "optB86b-vdW": 3.82}, "Ta-rich": {"r²SCAN": 3.68, "PBEsol": 3.98, "RPBE": 3.62, "optB86b-vdW": 3.82}, "N-rich": {"r²SCAN": 1.03, "PBEsol": 1.32, "RPBE": 1.73, "optB86b-vdW": 1.15}}, "agreement": "r²SCAN, PBEsol, RPBE and optB86b-vdW put its value against pure Ta from 3.62 to 3.98 eV, a spread of 10% of r²SCAN's value.", "in r²SCAN": {"guest's nearest atoms' distances, Å": {"N": [2.32, 2.32, 2.32, 2.32, 2.32, 2.32], "Ta": [2.83, 2.83, 2.93, 2.93, 2.93, 2.93, 2.94, 2.94]}, "guest's Bader charge, e": 0.79, "guest's Bader volume, Å³": 6.0, "guest's moment, μB": 0.03, "relaxation volume, Å³": 0.5, "those distances in the perfect crystal, Å": {"N": [2.23, 2.23, 2.23, 2.23, 2.23, 2.23], "Ta": [2.88, 2.88]}, "guest's distance from the site, Å": 0.0, "largest move of a host atom, Å": 0.1, "strain energy of the fixed cell, eV": 0.0, "atoms around the guest (x y z from it, Å)": "N -1.54 -0.89 1.49; N 0.00 1.78 1.49; N -1.54 -0.89 -1.49; N 0.00 1.78 -1.49; N 1.54 -0.89 1.49; N 1.54 -0.89 -1.49; Ta 0.00 0.00 2.83; Ta 0.00 0.00 -2.83; Ta -2.93 -0.02 0.00; Ta 2.93 -0.02 0.00; Ta -1.45 2.55 0.00; Ta 1.45 2.55 0.00; Ta -1.49 -2.53 0.00; Ta 1.49 -2.53 0.00"}}, "added, as an interstitial": {"solution energy, eV": {"r²SCAN": 11.03, "PBEsol": 11.04, "RPBE": 11.07, "optB86b-vdW": 10.81}, "agreement": "r²SCAN, PBEsol, RPBE and optB86b-vdW put it from 10.81 to 11.07 eV, a spread of 2% of r²SCAN's value.", "in r²SCAN": {"form": "The guest lies off the sites, 1.7 Å from the nearest.", "guest's nearest atoms' distances, Å": {"N": [1.89, 1.89, 1.89], "Ta": [2.34, 2.34, 2.34, 2.34, 2.34, 2.34]}, "guest's Bader charge, e": 0.67, "guest's Bader volume, Å³": 4.3, "guest's moment, μB": 0.0, "relaxation volume, Å³": 13.5, "atoms around the guest (x y z from it, Å)": "N -1.64 0.95 0.00; N 0.00 -1.89 0.00; N 1.64 0.95 0.00; Ta -1.55 -0.90 1.51; Ta -1.55 -0.90 -1.51; Ta 1.55 -0.90 1.51; Ta 1.55 -0.90 -1.51; Ta 0.00 1.79 1.51; Ta 0.00 1.79 -1.51; N -1.48 0.86 2.90; N 0.00 -1.71 2.90; N 1.48 0.86 2.90; N -1.48 0.86 -2.90; N 1.48 0.86 -2.90; N 0.00 -1.71 -2.90; N 0.00 3.41 0.00; N -2.96 -1.71 0.00; N 2.96 -1.71 0.00", "strain energy of the fixed cell, eV": 0.15}}}, "compared": {"Ta-rich": {"lowest of these sites": {"r²SCAN": "Ta site", "PBEsol": "Ta site", "RPBE": "Ta site", "optB86b-vdW": "Ta site"}, "each route's highest saddle over the guest on its lowest site, eV": {"as an interstitial": {"r²SCAN": 10.28, "PBEsol": 10.01, "RPBE": 10.18, "optB86b-vdW": 9.92}, "by Ta vacancies": {"r²SCAN": 6.02, "PBEsol": 5.88, "RPBE": 5.29, "optB86b-vdW": 5.82}}, "lowest of these routes": {"r²SCAN": "by Ta vacancies", "PBEsol": "by Ta vacancies", "RPBE": "by Ta vacancies", "optB86b-vdW": "by Ta vacancies"}}, "N-rich": {"lowest of these sites": {"r²SCAN": "Ta site", "PBEsol": "Ta site", "RPBE": "Ta site", "optB86b-vdW": "Ta site"}, "each route's highest saddle over the guest on its lowest site, eV": {"as an interstitial": {"r²SCAN": 12.93, "PBEsol": 12.68, "RPBE": 12.07, "optB86b-vdW": 12.58}, "by Ta vacancies": {"r²SCAN": 3.37, "PBEsol": 3.22, "RPBE": 3.4, "optB86b-vdW": 3.15}}, "lowest of these routes": {"r²SCAN": "by Ta vacancies", "PBEsol": "by Ta vacancies", "RPBE": "by Ta vacancies", "optB86b-vdW": "by Ta vacancies"}}}, "notes_on_the_results": {"doubts": ["The final run for the guest on the Ta site fell 0.22 eV into another electronic or magnetic state, and the atoms weren't relaxed again.", "The route by Ta vacancies has doubts, which its own record lists."]}, "run_times": ["r²SCAN relaxation of the perfect supercell, in our DFT code (128 atoms): 56 s on 16 vCPUs (AMD EPYC).", "r²SCAN single points at the full cutoff, on the fine mesh with a search for lower electronic states, and on the coarse mesh, in our DFT code, 3 runs (128 to 129 atoms): 532 to 2,393 s each on 16 vCPUs (AMD EPYC, Intel Xeon).", "single points in PBEsol, RPBE, optB86b-vdW, in our DFT code, 3 runs (128 to 129 atoms): 117 to 2,640 s each on 8 vCPUs (AMD EPYC, Intel Xeon).", "relaxations of a reference crystal or molecule in each functional, in our DFT code, 8 runs (1 to 2 atoms): 5 to 23 s each on 8 vCPUs (AMD EPYC).", "a search for single sites' forms with the learned potential PET-OMat-S 1.0, which only proposes structures (128 atoms): 74 s on 4 vCPUs (AMD EPYC).", "r²SCAN relaxations of one site, in our DFT code (128 atoms): 110 s on 8 vCPUs (AMD EPYC).", "a search for forms and paths with the learned potential PET-OMat-S 1.0, which only proposes structures (129 atoms): 1,167 s on 8 vCPUs (Intel Xeon).", "a stretch of the search for the lowest path, which is many r²SCAN relaxations and elastic bands, in our DFT code, 2 runs (129 atoms): 428 to 2,632 s each on 16 vCPUs (AMD EPYC, Intel Xeon).", "r²SCAN single points at the full cutoff, on the fine mesh with a search for lower electronic states, and on the coarse mesh, in our DFT code, 2 runs (129 atoms): 525 to 909 s each on 32 vCPUs (AMD EPYC)."]}